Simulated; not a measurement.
{"formula": "Mg2MnAl3S8", "space_group": "R-3m", "property": "electric field gradients and quadrupole couplings", "method": {"name": "r²SCAN", "program": "dft", "known_error": "In our tests on 74 crystals, none a known magnet or with a U, 83 quadrupole couplings lay typically 10% from the measured ones, but small ones can be far off, and in four salts with nearly degenerate d orbitals Fe's Mössbauer splittings were mostly 1.6 to 3 times too large."}, "notes": ["The gradients are for atoms at rest. Vzz is the tensor's principal value of largest size. A coupling is the size of eQVzz/h, for the isotope's tabulated quadrupole moment Q (Stone, IAEA, INDC(NDS)-0833, 2021). A site's number counts its element's sites in the structure's order.", "The gradients are those of the magnetic state, whose order, uneven filling of the orbitals or slight distortion can give a site a gradient or an asymmetry that the structure's symmetry forbids. Where it makes a site's atoms differ, the largest is given. An NQR line leaves out the hyperfine field of that order, which would split it.", "The remaining notes are on the crystal's structure and ground state.", "Without a U, r²SCAN can turn an insulating sulfide or selenide with moments into a metal, as r²SCAN did GaV₄S₈ in our tests, though most such metals had no gap in HSE06 either.", "r²SCAN can give a metal moments that are too large, or that the real one lacks, and can choose the wrong order."], "caution": "Some of these results are doubtful; see the notes after them.", "values": {"sites": {"Mg": {"Vzz_1e21_V_per_m2": -0.19, "asymmetry": 0.0, "isotope": "25Mg", "quadrupole_coupling_size_MHz": 0.929, "highest_NQR_line_MHz": 0.279}, "Mn": {"Vzz_1e21_V_per_m2": -0.74, "asymmetry": 0.0, "isotope": "55Mn", "quadrupole_coupling_size_MHz": 5.87, "highest_NQR_line_MHz": 1.76}, "Al": {"Vzz_1e21_V_per_m2": -0.28, "asymmetry": 0.97, "isotope": "27Al", "quadrupole_coupling_size_MHz": 1.01, "highest_NQR_line_MHz": 0.268}, "S1": {"Vzz_1e21_V_per_m2": -1.31, "asymmetry": 0.0, "isotope": "33S", "quadrupole_coupling_size_MHz": 2.19, "highest_NQR_line_MHz": 1.1}, "S2": {"Vzz_1e21_V_per_m2": -2.06, "asymmetry": 0.99, "isotope": "33S", "quadrupole_coupling_size_MHz": 3.46, "highest_NQR_line_MHz": 1.99}}}, "structure": {"cell": {"a": 7.204, "c": 17.741}, "sites": [["Mg", "6c", 0, 0, 0.3749], ["Mn", "3a", 0, 0, 0], ["Al", "9d", 0.5, 0, 0.5], ["S", "6c", 0, 0, 0.2385], ["S", "18h", 0.1519, 0.8481, 0.0892]], "relaxed_in": "r²SCAN", "starting_structure": "a calculated one from the Materials Project"}, "ground_state": {"method": "r²SCAN", "program": "dft", "energy_above_hull_meV_per_atom": 31, "magnetic_order": "ferromagnetic"}, "notes_on_the_results": {"notes": ["By Löwdin's projections, Al's p orbital along the axis of Vzz holds 0.56 electrons, and the two across it 0.57 each on average. These counts move charge from anions to cations, so they compare only between sites with like neighbours, and to about 0.03 electron. In our tests an imbalance of under 0.2 electron followed the gradient poorly.", "At Mg, Mn, S1 and S2, a coarser mesh of k-points may change the gradient by up to a quarter, or by 0.04 × 10²¹ V/m² where it is small.", "Where the asymmetry is near 1, Vzz's sign and axis say little.", "The remaining notes are on the crystal's structure and ground state.", "The Mn ions lie on a symmetry axis and, by a rough count from the net moment, may have their d level partly filled, and no run started from a Jahn–Teller distortion that alternates from ion to ion. So r²SCAN could have missed a gap that needs such a distortion, or an order of the orbitals or charges.", "The ground state's Fermi level lies about 0.4 eV below a gap of about 0.9 eV, with 1 hole between them for every 14 atoms."]}, "run_times": {"this_property": ["r²SCAN single point with electric field gradients, 2 runs (14 atoms, spin-polarised): 14 s (7×7×7 k-mesh) and 25 s (9×9×9 k-mesh) on 16 vCPUs (AMD EPYC).", "r²SCAN single point (14 atoms, 8×8×8 k-mesh, spin-polarised): 25 s on 16 vCPUs (AMD EPYC).", "Together these used 17 vCPU-minutes."]}}